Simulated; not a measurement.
{"formula": "Na2PaUSe4", "space_group": "P2/m", "property": "relaxed structure and formation energy", "method": {"name": "r²SCAN+rVV10", "program": "dft", "known_error": "On compounds of Pa to Cm in our tests, with or without rVV10, it missed over 50 measured formation enthalpies by 0.07 to 0.08 eV per atom and 147 volumes by 2.2% on average. Its competing phases and elements may have used any of our builds. Put on one zero, their energies agreed within 0.13 meV per atom in nine of ten, but about one magnetic run in fifty ended in another state."}, "notes": ["A learned potential took the relaxation's first steps, and DFT finished it. No distortion of lower symmetry was looked for, except any that an order of spins or orbitals brings, so the crystal may be unstable against one.", "The values with spin–orbit coupling rest on a further run, with no atom moved and the spins started along c. All the others leave it out. With Pa to Cm we haven't tested the coupling's effect on the formation energy against measurement, and it can differ much between functionals and between programs.", "The hull is built from a list of measured and predicted phases of these elements, in the same method. Most of those were relaxed by a learned potential and then loosely by DFT, which in a few left the potential's cell as it was.", "In our tests the cohesive energies of Th to Cm missed by up to 1 eV per atom.", "The states at the Fermi level are averaged over about 0.1 eV.", "A label such as Na1 counts that element's sites, in the structure's order.", "The formation energy is relative to bcc Na, tetragonal Pa, α-U and trigonal Se.", "Our list of phases has no other structure of this formula, so none was compared.", "Few compounds of Pa have been made, so a missing competing phase is likelier than usual.", "A partly filled 5f shell has several states in r²SCAN, and a calculation can end in one that is up to 0.1 eV per atom above the lowest, with another gap and another ranking of the magnetic orders.", "The moments on protactinium and uranium are the spins alone, without the orbital moment, which opposes the spin and is usually as large or larger. The real moments on protactinium and uranium, and their order, may be quite different, or they may vanish.", "Protactinium and uranium have no stable isotopes, so this crystal is radioactive.", "r²SCAN puts the filled 5f levels of protactinium and uranium too high and the empty ones too low, which can close a gap.", "r²SCAN+rVV10 can give a metal moments that are too large, or that the real one lacks, and can choose the wrong order."], "structure": {"cell": {"a": 7.141, "b": 4.074, "c": 7.436, "beta": 108.26}, "sites": [["Na", "1a", 0, 0, 0], ["Na", "1e", 0.5, 0.5, 0], ["Pa", "1f", 0, 0.5, 0.5], ["U", "1g", 0.5, 0, 0.5], ["Se", "2m", 0.2458, 0, 0.7429], ["Se", "2n", 0.2485, 0.5, 0.2572]], "relaxed_in": "r²SCAN+rVV10", "before_relaxation": {"source": "a calculated one from the Alexandria database", "space_group": "P2/m", "cell": {"a": 7.075, "b": 4.075, "c": 7.594, "beta": 108.02}, "sites": [["Na", "1a", 0, 0, 0], ["Na", "1e", 0.5, 0.5, 0], ["Pa", "1f", 0, 0.5, 0.5], ["U", "1g", 0.5, 0, 0.5], ["Se", "2m", 0.245, 0, 0.7386], ["Se", "2n", 0.2529, 0.5, 0.2631]]}}, "values": {"formation_energy_eV_per_atom": -1.529, "energy_above_hull_meV_per_atom": 13, "cohesive_energy_eV_per_atom": 4.77, "band_gap_eV": 0.0, "states_at_fermi_level_per_eV_per_atom": 0.37, "unenhanced_sommerfeld_coefficient_mJ_per_K2_per_mol_of_atoms": 0.87, "density_g_per_cm3": 6.72, "volume_Å3_per_atom": 25.68, "magnetic_order": "antiferromagnetic", "kind_of_order_is_decided_in_this_method": true, "net_moment_μB_per_formula_unit": 0.0, "formation_energy_with_spin_orbit_eV_per_atom": -1.518, "band_gap_with_spin_orbit_eV": 0.0, "states_at_fermi_level_with_spin_orbit_per_eV_per_atom": 0.4, "dimensions_of_bonding": 3, "is_polar": false, "nearest_neighbours_Å": {"Pa–Se": 2.9, "U–Se": 2.93, "Na–Se": 2.97}, "neighbours": {"Na1": "6 Se at 2.97 Å [NaSe₆ octahedron, angles 87 to 93°]", "Na2": "6 Se (4 at 2.99 and 2 at 3.01 Å) [NaSe₆ octahedron, angles 86 to 94°]", "Pa": "6 Se (2 at 2.90 and 4 at 2.92 Å) [PaSe₆ octahedron]", "U": "6 Se at 2.93 Å [USe₆ octahedron]", "Se1": "2 Pa at 2.92 Å, 1 U at 2.93 Å and 3 Na (1 at 2.97 and 2 at 2.99 Å)", "Se2": "1 Pa at 2.90 Å, 2 U at 2.93 Å and 3 Na (2 at 2.97 and 1 at 3.01 Å)"}, "lowest_mixture_of_other_formulas": [{"formula": "NaUSe2", "space_group": "R-3m", "share_of_atoms": 0.5, "formation_energy_eV_per_atom": -1.559, "structure_is_from": "Alexandria"}, {"formula": "Na2PaSe3", "space_group": "C2/m", "share_of_atoms": 0.375, "formation_energy_eV_per_atom": -1.581, "structure_is_from": "OQMD"}, {"formula": "PaSe", "space_group": "C2/m", "share_of_atoms": 0.125, "formation_energy_eV_per_atom": -1.358, "structure_is_by_analogy": true}], "energy_above_that_mixture_meV_per_atom": 13}, "notes_on_the_results": {"notes": ["Through its 6 Se, Na1 shares edges with 6 Na, 4 Pa and 2 U, and corners with 6 U. Through its 6 Se, Na2 shares edges with 6 Na, 2 Pa and 4 U, and corners with 6 Pa. Through its 6 Se, Pa shares edges with 6 Na, 2 Pa and 4 U, and corners with 6 Na. Through its 6 Se, U shares edges with 6 Na, 4 Pa and 2 U, and corners with 6 Na."]}, "run_times": {"relaxation_and_ground_state": ["The learned potential PET-OMat, first guess at the structure, which DFT may not use (8 atoms): 8 s on 4 vCPUs (AMD EPYC).", "r²SCAN+rVV10 single point (8 atoms, 50 k-points, spin-polarised): 79 s on 4 vCPUs (Intel Xeon).", "r²SCAN+rVV10 single point, 20 runs (spin-polarised): from 49 s (8 atoms, 240 k-points, light settings) to 5.4 min (32 atoms, 75 k-points, light settings) on 16 vCPUs, summing to 38 min.", "r²SCAN+rVV10 relaxation (8 atoms, 200 k-points, spin-polarised, 6 steps): 4.8 min on 16 vCPUs (Intel Xeon).", "r²SCAN+rVV10 single point (8 atoms, 240 k-points, light settings): 28 s on 4 vCPUs (Intel Xeon).", "r²SCAN+rVV10 single point, 2 runs (16 atoms, 120 k-points, spin-polarised, light settings): 46 to 69 s each on 16 vCPUs (Intel Xeon).", "r²SCAN+rVV10 single point with band energies (16 atoms, 216 k-points, bands at 154 k-points, spin-polarised): 94 s on 16 vCPUs (AMD EPYC).", "r²SCAN+rVV10 single point with density of states (16 atoms, 48 k-points, 384-point k-mesh for the density of states, spin-polarised): 1.7 min on 16 vCPUs (Intel Xeon).", "r²SCAN+rVV10+SOC single point with density of states (16 atoms, 48 k-points, 384-point k-mesh for the density of states): 19 min on 16 vCPUs (Intel Xeon).", "Together these used 18 vCPU-hours."]}}